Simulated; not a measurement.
{"formula": "Ca2LaNi6Zn9", "space_group": "P6/mmm", "property": "orbital make-up of the electronic states", "method": {"name": "r²SCAN, with Löwdin's projections of the states", "program": "our DFT code", "known_error": "In our tests on 61 crystals, our DFT code and VASP agreed within 0.05 eV on a centre and 1 point on a share nine times in ten, but another choice of orbitals often changes a share by 10 to 60% of itself, and typically moves a centre by 0.1 eV, or by 0.3 for an early metal's d and 0.7 for a metal's p."}, "notes": ["Our DFT code projects the states on free atoms' orbitals, made orthogonal by Löwdin's method, and our own script averages over energy, so counts and shares are approximate.", "A shell's centre is the mean energy of the middle 80% of its filled states, over all its element's atoms, and its marks are the means around their 10% and 90% points. Its count includes its share of the bonds, so a formally empty shell has one too.", "In our tests against measurement (in arXiv:1505.05245 and arXiv:2007.11150), r²SCAN put the d states of Zn and Cd 1.6 to 3.2 eV too high.", "Energies are from the Fermi level, and states are counted down to −12 eV, or −17 for La 5d and Zn 3d. A shell may have gaps between its marks, so its centre is a mean and needn't be a level. Weight in a distant band can pull a mark far out, and the centre too.", "Densities of states are of both spins, and are converged to about 5%, except beside narrow peaks and in dips. Those at the Fermi level are averaged over about 0.1 eV, so beside a steep edge they take in its tail.", "The empty d shell of Ca is projected on for the shares, and not for the counts.", "The d shells of Ca and La are wide enough to take in part of the neighbours' states, so their weight in the filled states and at the Fermi level can be too high.", "The f shell of La is empty in the free atom, so its count is mixed in from other states, and its weight in the filled states and at the Fermi level depends much on the projection."], "caution": "Some of these results are doubtful; see the notes after them.", "values": {"filled_shells": {"La 5d": {"electrons_per_atom": 2.9, "centre_eV": -3.12, "lower_mark_eV": -6.6, "upper_mark_eV": -0.6}, "La 4f": {"electrons_per_atom": 0.3, "centre_eV": -2.04, "lower_mark_eV": -4.1, "upper_mark_eV": -0.6}, "Ni 3d": {"electrons_per_atom": 9.0, "centre_eV": -1.92, "lower_mark_eV": -3.0, "upper_mark_eV": -1.1}, "Zn 3d": {"electrons_per_atom": 10.0, "centre_eV": -7.51, "lower_mark_eV": -7.9, "upper_mark_eV": -7.1}}, "states_at_the_fermi_level_per_eV_per_atom": 0.65, "mean_states_per_eV_per_atom_in_ranges_from_the_fermi_level": {"−1.5 to 0 eV": 0.68, "−0.3 to 0 eV": 0.46, "0 to 0.3 eV": 0.61, "0 to 1.5 eV": 0.43}, "shares_at_the_fermi_level_percent": {"Ni 3d": 36, "Ca 3d": 11, "La 5d": 8, "Zn 3d": 1, "La 4f": 1, "the rest": 44}, "states_at_the_fermi_level_per_eV_per_atom_of_its_element": {"Ca 3d": 0.63, "La 5d": 0.89, "La 4f": 0.11, "Ni 3d": 0.69, "Zn 3d": 0.014}}, "structure": {"cell": {"a": 8.858, "c": 4.122}, "sites": [["Ca", "2c", "1/3", "2/3", 0], ["La", "1b", 0, 0, 0.5], ["Ni", "6m", 0.1803, 0.3606, 0.5], ["Zn", "3g", 0.5, 0, 0.5], ["Zn", "6j", 0.2981, 0, 0]], "relaxed_in": "r²SCAN", "starting_structure": "a guess, made by putting other elements into another crystal's structure, and relaxing or resizing it with learned potentials"}, "ground_state": {"method": "r²SCAN", "program": "our DFT code", "energy_above_hull_meV_per_atom": 0, "magnetic_order": "none"}, "notes_on_the_results": {"notes": ["Within 1.5 eV of the Fermi level the density of states, per eV and atom and averaged over about 0.1 eV, is highest (2.18) at the lower end of that range. Within 1.5 eV of the Fermi level it is lowest (0.28) at +1.40 eV.", "The rest of the states lies in shells that aren't named, such as most elements' outer s, or in no orbital, as between the atoms. At the Fermi level it is so large that the named shells are a poor description. Most metals' empty p shells aren't projected on, so their neighbours' counts and shares take in part of that weight."]}, "run_times": {"this_property": ["Our DFT code, r²SCAN single point with density of states, 2 runs (18 atoms, 225 k-points, 1,296-point k-mesh for the density of states): 32 to 35 s each on 16 vCPUs (AMD EPYC).", "Of these, the runs added for the analysis of the shells (methods run: r²SCAN) used 9.3 vCPU-minutes.", "Of these, the runs added for the analysis of the Fermi level (methods run: r²SCAN) used 8.5 vCPU-minutes.", "A calculation may also rest on runs that weren't added for it."]}}